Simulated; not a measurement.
{"formula": "CdC4N2H4Cl2", "space_group": "C2/m", "property": "point defect", "of": {"defect": "Cd vacancy"}, "method": {"name": "r²SCAN+rVV10 supercell at one k-point, searched from several starting structures in PBEsol, corrected for its size, and set against HSE06's band edges", "program": "VASP 6.6.1, with our DFT code for the band edges and the permittivity, and pydefect 0.10.1 for the correction"}, "notes": ["Charges from +2 to −2 were calculated, in a supercell of 78 atoms whose images lie 9.9 Å apart. There, at one mean-value k-point, away from Γ, VASP relaxed 20 defect structures with PBEsol, and then, with r²SCAN+rVV10, the best at each charge that the defect held. A relaxation stops, often at its first step in the second functional, once it is predicted to gain under 4 meV more in the first or 8 meV in the second, and that gain is counted. One that runs out of steps may have up to 50 meV left. The size correction (after Kumagai and Oba) uses a static permittivity of 4.3 to 5.3 by axis.", "Two or more of the vacancy's holes can bond the anions around it in many ways, and the search began from few of those. In our tests on cations' vacancies a wider one lowered some states by over 1 eV, and changed the stable charges of 25 of 38, mostly by adding a positive one low in the gap. So at the charges that hold that many holes the energy may be too high, and a stable charge or a level may be missing or wrong.", "The remaining notes are on the crystal's structure and ground state.", "The gap in r²SCAN+rVV10 is typically 20 to 30% too narrow, by our tests."], "caution": "Some of these results are doubtful; see the notes after them.", "structure": {"cell": {"a": 11.722, "b": 7.524, "c": 3.725, "beta": 94.37}, "sites": [["Cd", "2a", 0, 0, 0], ["C", "8j", 0.0912, 0.4078, 0.9104], ["N", "4g", 0, 0.3164, 0], ["H", "8j", 0.1647, 0.3332, 0.8348], ["Cl", "4i", 0.1578, 0, 0.537]], "relaxed_in": "r²SCAN+rVV10", "starting_structure": "a measured one from the Crystallography Open Database"}, "values": {"host_band_gap_eV": 3.85, "stable_charges": [2, 1, 0, -1, -2], "further_charges_may_be_stable": true, "transition_levels": [{"charges": "+2/+1", "above_valence_band_eV": 0.37, "below_conduction_band_eV": 3.48}, {"charges": "+1/0", "above_valence_band_eV": 1.05, "below_conduction_band_eV": 2.79}, {"charges": "0/-1", "above_valence_band_eV": 1.31, "below_conduction_band_eV": 2.54}, {"charges": "-1/-2", "above_valence_band_eV": 1.81, "below_conduction_band_eV": 2.03}], "formation_energy_with_fermi_level_at_valence_band_top_eV": {"+2": 4.06, "+1": 4.43, "0": 5.49, "-1": 6.8, "-2": 8.61}, "formation_energy_with_fermi_level_in_mid_gap_eV": 4.76, "growth_for_these_energies": {"chemical_potentials_from_elements_at_0_K_eV": {"Cd": -0.8}, "in_equilibrium_with": ["the phases into which the crystal would decompose, in its place", "solid CdCl₂ from the Materials Project", "solid Cd(NH₃)₂Cl₂ from the Materials Project", "solid NH₄CdCl₃ from the Materials Project"]}, "opposite_growth": {"chemical_potentials_from_elements_at_0_K_eV": {"Cd": -0.2}, "in_equilibrium_with": ["the phases into which the crystal would decompose, in its place", "elemental C", "solid CdCl₂ from the Materials Project", "solid Cd(NH₃)₂Cl₂ from the Materials Project", "solid CdCN₂ from the Materials Project"], "adds_to_formation_energy_eV": 0.6}, "unpaired_electrons": {"+2": 0, "+1": 1, "0": 2, "-1": 1, "-2": 0}}, "ground_state": {"method": "r²SCAN+rVV10", "program": "our DFT code", "energy_above_hull_meV_per_atom": 196, "magnetic_order": "none"}, "notes_on_the_results": {"notes": ["Aligned by the mean electrostatic potential, HSE06's valence-band top lies 0.56 eV below r²SCAN+rVV10's, and its conduction-band bottom 0.48 eV above r²SCAN+rVV10's, whose gap is 2.81 eV with the supercell's settings. Unless it is said below, a deep level stays put while those edges move, so its depth changes by that edge's shift.", "At a charge of 0, with two unpaired electrons and 83% of the atoms' spin on two Cl and two N, its 2 nearest N (at first 2.38 Å away) move by under 0.05 Å on average, and its 4 nearest Cl (at first 2.62 Å away) move by up to 0.2 Å outwards and 0.5 Å inwards. At a charge of −1, with one unpaired electron and 60% of the atoms' spin on two Cl and two N, its 2 nearest N (at first 2.38 Å away) move about 0.05 Å inwards, and its 4 nearest Cl (at first 2.62 Å away) move by up to 0.2 Å outwards. At a charge of +1, with one unpaired electron and 84% of the atoms' spin on one Cl and one N, one Cl atom nearby moves 1.6 Å towards the site, and then has 1 N at 1.69 Å. At a charge of +2, one Cl atom nearby moves 1.5 Å, and then has 1 N at 1.69 Å, while one other Cl atom moves 1.5 Å, and 4 atoms have between them formed 2 Cl–N bonds of 1.69 Å. At a charge of −2, its 2 nearest N (at first 2.38 Å away) move about 0.05 Å inwards, and its 4 nearest Cl (at first 2.62 Å away) move about 0.2 Å outwards.", "By these energies the crystal can't form from Cl₂, H₂ and N₂ at 1000 K and 1 bar (−1.20 eV for Cl, −0.71 eV for H and −1.03 eV for N), so, of the growths that its competing phases allow, the one that needs the least of those gases is taken, whether or not it is the best. These energies put the crystal 194 meV per atom above its competing phases of other formulas, so it is taken as level with them, which narrows the chemical potentials' range or fixes them.", "The following capture's numbers are only for information, and aren't settled, since its level may in truth be shallow. At a charge of −1 the defect can capture an electron from the conduction-band bottom, which frees 2.03 eV. The atoms then move, by 2.7 amu^½ Å in mass-weighted distance, and give 0.38 eV to phonons, so the emission peaks at 1.65 eV. Of that relaxation, 0.22 eV is the correction for the cell's size, mostly for the ions' polarisation beyond it. The motion and its forces are only those within the cell. By the forces that set off that motion, the phonons' mean energy is 69 meV, and so the Huang–Rhys factor is 5.5. That makes the band 0.38 eV wide at half its height in the cold, and 0.41 eV at 300 K. The two states' parabolas cross 1.8 eV up, which is the classical barrier to capture without light. Any error in HSE06's gap passes into these energies.", "No growth is in equilibrium with so unstable a crystal. Its own atoms' chemical potentials are on average 0.19 eV higher than those that are used, and one element's may be many times that, which would shift the formation energies, but not the levels.", "The size correction reaches 1.8 eV, so the energy at a charge of −2 is less sure. The level (+2/+1) lies inside r²SCAN's own valence band, and would leave the gap if it moved with that edge to HSE06's. The depth of the level (−1/−2) is nearly all the valence-band top's move to HSE06's and the size correction, so it may in truth be shallow. Each charge's spin was chosen at a k-point that splits degenerate levels, and in PBEsol unless another came close there, so a higher one may be the true one. Only the nearest neighbours are listed, so longer bonds may be left out. HSE06 often makes so wide a gap too narrow, by a few tenths of an eV or, in the widest, by over 2 eV, so levels may lie further from one edge or both than is given, and one just inside the true gap may be missed. The edges' error also passes into the formation energies of charged states, and of those with a shallow or localised carrier."], "on_the_method": {"known_error": "This sort of defect wasn't checked systematically, but donors' levels deeper than 0.1 eV were 0.4 eV from measured ones on average, and anion vacancies' 0.6 eV; formation energies were 0.5 eV off for Schottky and Frenkel pairs, nearly all in halides, and a like calculation of neutral oxygen vacancies was 0.8 eV off."}}, "run_times": {"this_property": ["Our DFT code, r²SCAN single point, 2 runs (13 atoms): 7 s (54 k-points) and 14 s (240 k-points) on 4 vCPUs (AMD EPYC).", "Our DFT code, r²SCAN single point with band energies (13 atoms, 54 k-points, bands at 118 k-points): 6 s on 16 vCPUs (AMD EPYC).", "Our DFT code, r²SCAN single point with band energies, 2 runs (13 atoms, 54 k-points): 6 s (bands at 35 k-points) and 6 s (bands at 15 k-points) on 4 vCPUs (AMD EPYC).", "Our DFT code, HSE06 single point with band energies (13 atoms, 54 k-points, bands at 4 k-points): 40 s on 16 vCPUs (Intel Xeon).", "Our DFT code, r²SCAN single point with band energies (13 atoms, 135 k-points, bands at 4 k-points): 11 s on 4 vCPUs (AMD EPYC).", "Our DFT code, r²SCAN DFPT Γ-point phonons, permittivity and Born charges with their ground state (13 atoms, 54 k-points, further k-points of its own for the field's response): 19 s on 16 vCPUs (AMD EPYC).", "pydefect, finite-size charge corrections, 21 runs: 2 to 3 s each on 4 vCPUs (AMD EPYC), summing to 55 s.", "Its runs, timed or not, include those on the perfect crystal, and any on an element, but not those behind its hull of competing phases."]}}